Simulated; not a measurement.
{"formula": "La2YScO", "space_group": "P4/mmm", "property": "electric field gradients and quadrupole couplings", "method": {"name": "r²SCAN+rVV10", "program": "dft", "known_error": "In our tests on 74 crystals, 83 quadrupole couplings of various elements lay typically 10% from the measured ones, and within 25% four times in five, though small ones can be far off."}, "notes": ["The gradients are for atoms at rest. Vzz is the tensor's principal value of largest size. A coupling is the size of eQVzz/h, for the isotope's tabulated quadrupole moment Q (Stone, IAEA, INDC(NDS)-0833, 2021)."], "caution": "Some of these results are doubtful; see the notes after them.", "values": {"sites": {"La": {"Vzz_1e21_V_per_m2": -13.2, "asymmetry": 0.19, "isotope": "139La", "quadrupole_coupling_size_MHz": 65.9, "highest_NQR_line_MHz": 14.1}, "Y": {"Vzz_1e21_V_per_m2": -13.2, "asymmetry": 0.0}, "Sc": {"Vzz_1e21_V_per_m2": 2.76, "asymmetry": 0.0, "Vzz_axis": "along c", "isotope": "45Sc", "quadrupole_coupling_size_MHz": 14.7, "highest_NQR_line_MHz": 3.15}, "O": {"Vzz_1e21_V_per_m2": -2.28, "asymmetry": 0.0, "isotope": "17O", "quadrupole_coupling_size_MHz": 1.41, "highest_NQR_line_MHz": 0.424}}}, "structure": {"cell": {"a": 5.27, "c": 4.575}, "sites": [["La", "2e", 0, 0.5, 0.5], ["Y", "1a", 0, 0, 0], ["Sc", "1c", 0.5, 0.5, 0], ["O", "1b", 0, 0, 0.5]], "relaxed_in": "r²SCAN+rVV10", "starting_structure": "a calculated one from the Alexandria database"}, "ground_state": {"method": "r²SCAN+rVV10", "program": "dft", "energy_above_hull_meV_per_atom": 41, "magnetic_order": "none"}, "notes_on_the_results": {"notes": ["At La, Y and O, a coarser mesh of k-points may change the gradient by up to a quarter, or by 0.04 × 10²¹ V/m² where it is small."]}, "run_times": {"this_property": ["r²SCAN+rVV10 single point with electric field gradients (5 atoms, 3,146 k-points): 5 s on 16 vCPUs (AMD EPYC).", "r²SCAN+rVV10 single point with electric field gradients (5 atoms, 1,458 k-points): 22 s on 4 vCPUs (Intel Xeon).", "Together these used 2.8 vCPU-minutes."]}}